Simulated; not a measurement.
{"formula": "Na2Th(PO4)2", "space_group": "C2/c", "property": "electric field gradients and quadrupole couplings", "method": {"name": "r²SCAN", "program": "dft", "known_error": "In our tests on 74 crystals, 83 quadrupole couplings of various elements lay typically 10% from the measured ones, and within 25% four times in five, though small ones can be far off."}, "notes": ["The gradients are for atoms at rest. Vzz is the tensor's principal value of largest size. A coupling is the size of eQVzz/h, for the isotope's tabulated quadrupole moment Q (Stone, IAEA, INDC(NDS)-0833, 2021). A site's number counts its element's sites in the structure's order.", "Spin–orbit coupling is left out, which can move the gradients at and beside Th. In our tests it moved some heavy elements' by next to nothing, and Bi's in Bi₂Se₃ by over half.", "We haven't compared a gradient at Th1 and Th2 with measurement, so the known error doesn't cover it.", "The remaining notes are on the crystal's structure and ground state.", "The gap in r²SCAN is typically 20 to 30% too narrow, by our tests.", "With spin–orbit coupling a gap in r²SCAN is usually too narrow, so it needn't be nearer the real one than the gap without."], "caution": "Some of these results are doubtful; see the notes after them.", "values": {"sites": {"Na1": {"Vzz_1e21_V_per_m2": 0.83, "asymmetry": 0.69, "Vzz_axis": "at 66° to its shortest bond (to O)", "isotope": "23Na", "quadrupole_coupling_size_MHz": 2.09, "highest_NQR_line_MHz": 1.12}, "Na2": {"Vzz_1e21_V_per_m2": -1.32, "asymmetry": 0.32, "Vzz_axis": "along a (towards a neighbouring O)", "isotope": "23Na", "quadrupole_coupling_size_MHz": 3.31, "highest_NQR_line_MHz": 1.68}, "Th1": {"Vzz_1e21_V_per_m2": 55.0, "asymmetry": 0.89, "isotope": "229Th", "quadrupole_coupling_size_MHz": 4134, "highest_NQR_line_MHz": 1113}, "Th2": {"Vzz_1e21_V_per_m2": -43.5, "asymmetry": 0.14, "isotope": "229Th", "quadrupole_coupling_size_MHz": 3271, "highest_NQR_line_MHz": 978}, "P1": {"Vzz_1e21_V_per_m2": 1.37, "asymmetry": 0.8}, "P2": {"Vzz_1e21_V_per_m2": -0.7, "asymmetry": 0.93}, "O1": {"Vzz_1e21_V_per_m2": 7.7, "asymmetry": 0.15, "isotope": "17O", "quadrupole_coupling_size_MHz": 4.77, "highest_NQR_line_MHz": 1.42}, "O2": {"Vzz_1e21_V_per_m2": 7.3, "asymmetry": 0.28, "isotope": "17O", "quadrupole_coupling_size_MHz": 4.52, "highest_NQR_line_MHz": 1.34}, "O3": {"Vzz_1e21_V_per_m2": 6.81, "asymmetry": 0.17, "isotope": "17O", "quadrupole_coupling_size_MHz": 4.22, "highest_NQR_line_MHz": 1.26}, "O4": {"Vzz_1e21_V_per_m2": 7.57, "asymmetry": 0.03, "isotope": "17O", "quadrupole_coupling_size_MHz": 4.68, "highest_NQR_line_MHz": 1.4}, "O5": {"Vzz_1e21_V_per_m2": 8.26, "asymmetry": 0.2, "isotope": "17O", "quadrupole_coupling_size_MHz": 5.11, "highest_NQR_line_MHz": 1.52}, "O6": {"Vzz_1e21_V_per_m2": 7.73, "asymmetry": 0.18, "isotope": "17O", "quadrupole_coupling_size_MHz": 4.79, "highest_NQR_line_MHz": 1.43}, "O7": {"Vzz_1e21_V_per_m2": 8.2, "asymmetry": 0.12, "isotope": "17O", "quadrupole_coupling_size_MHz": 5.08, "highest_NQR_line_MHz": 1.52}, "O8": {"Vzz_1e21_V_per_m2": 7.2, "asymmetry": 0.26, "isotope": "17O", "quadrupole_coupling_size_MHz": 4.46, "highest_NQR_line_MHz": 1.32}}}, "structure": {"cell": {"a": 7.038, "b": 21.792, "c": 9.084, "beta": 111.24}, "sites": [["Na", "8f", 0.1072, 0.1891, 0.458], ["Na", "8f", 0.1262, 0.4372, 0.4954], ["Th", "4e", 0, 0.7029, 0.25], ["Th", "4e", 0, 0.9271, 0.25], ["P", "8f", 0.1798, 0.3106, 0.1495], ["P", "8f", 0.186, 0.0658, 0.1247], ["O", "8f", 0.0238, 0.3109, 0.4915], ["O", "8f", 0.035, 0.0809, 0.482], ["O", "8f", 0.1425, 0.1945, 0.9137], ["O", "8f", 0.1986, 0.2527, 0.2523], ["O", "8f", 0.2015, 0.0106, 0.233], ["O", "8f", 0.2088, 0.3687, 0.2491], ["O", "8f", 0.2219, 0.3785, 0.768], ["O", "8f", 0.2044, 0.4474, -0.0089]], "relaxed_in": "r²SCAN", "starting_structure": "a measured one from the Crystallography Open Database"}, "ground_state": {"method": "r²SCAN", "program": "dft", "energy_above_hull_meV_per_atom": 0, "magnetic_order": "none"}, "notes_on_the_results": {"notes": ["Where the asymmetry is near 1, Vzz's sign and axis say little.", "The remaining notes are on the crystal's structure and ground state.", "The ground state's band edges weren't searched for again with spin–orbit coupling, so its gap with that may be too wide."]}, "run_times": {"this_property": ["r²SCAN single point with electric field gradients (52 atoms, 81 k-points): 31 s on 16 vCPUs (AMD EPYC)."]}}